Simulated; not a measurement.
{"capacitor": "A film of wurtzite Al₀.₈₆Sc₀.₁₄N (0001), 8 cation planes thick, at the polar bulk's lattice, between Cu(111) electrodes", "model": "It's a periodic stack at 0 K, which starts as one domain with abrupt, coherent interfaces, though the search may move their outermost anions. One slab of the electrode joins the film's top to the next image's bottom, which shorts the capacitor. The cell's area is 60.9 Å², each plane has 7 of the film's cations, and the electrodes are strained onto it. The alloy is one ordered arrangement, with the same composition in every layer, and its rarer cations in zigzag chains of neighbours across the film, so its gap can differ from a random alloy's. Unless a change is named, the film starts stoichiometric, in whole bilayers. Polarisation is counted from the flat, layered form's, so it points to the metal-polar face.", "method": "Plane-wave PAW DFT in VASP 6.6.1 at 520 eV, with 4 irreducible k-points, Gaussian smearing of 0.15 eV and no spin. For each face the learned potential PET-MAD proposed structures, from a basin-hopping search of the registry and the outermost atoms' places, at one orientation of the electrode. Where it found several low ones, they were ranked by three DFT steps each, in a film of 6 cation planes whose middle was held as in the bulk. The whole stack's atoms and its third cell vector were then relaxed in r²SCAN+rVV10, with PET-MAD proposing the steps. Every other method is a single point on that structure. A barrier is the distance from the Fermi level to the film's band edge, extrapolated to its outermost cations along the straight line of the electrostatic potential at its middle's atoms, whose slope is the field. In a polar (001) fluorite that line is fitted with a tail from each face, which falls to 31% a plane, so its field is the one that the middle would have without the faces' distortions. r²SCAN+rVV10's edges are those of a crystal that repeats the film's middle, on a Γ-centred mesh and without spin–orbit coupling. Each other method's edges are those, moved by its difference from r²SCAN+rVV10 in the bulk. r²SCAN+rVV10, PBEsol, LDA and RPBE, whose gaps are too small, are each self-consistent in the whole stack. The values with HSE06's edges keep r²SCAN+rVV10's potential and Fermi level in the stack. The polarisation is the Berry phase of the crystal that repeats the middle, and the displacement field adds the electrons' response to the film's field, by PBEsol's optical permittivity. A layer's offset is null where it lacks a fifth or more of the bulk's anions. A contact is a pair within 1.2 times the sum of its covalent radii, and isn't a bond where anions lie between two metals.", "known_errors": "These ideal interfaces miss our marks against measured ones, which are rough, oxidised and full of defects. Our 52 barriers with HSE06's edges are a mean of 0.6 eV (28%) off, counting three that we couldn't calculate as wholly wrong, and their changes between electrodes 0.47 eV (94%), with 71% of signs right. In GaN the Fermi level always came out too near the valence band, by up to 1.2 eV. In our own tests, HSE06 in the whole stack differed from its edges alone by a mean of 0.15 eV, and by up to 0.7 (25%). An electrode twice as thick moved two stacks' barriers by up to 0.07 eV (3%), and Quantum ESPRESSO matched VASP's PBEsol barriers to a mean of 0.01 eV (under 1%). The barriers' changes on switching also miss our mark. Eight are a mean of 0.7 eV (130%) from measured ones, which is worse than guessing no change. SrRuO₃'s screening length on BaTiO₃ is 2.1 and 3.4 times two measured ones. An electrode twice as thick moved two stacks' changes by 0.05 eV (14 and 10%). Faces of nearly the same energy can have very different barriers, and the search can miss a lower one. Between HfO₂, Hf₀.₅Zr₀.₅O₂ and ZrO₂ on one electrode, beyond the usual shift between those films, 30% of the barriers differed by over 0.25 eV (14% of their mean), and the worst by 2.5 eV, which can reverse the change on switching. So such a difference may come from the face that was found, and not from the film or electrode.", "numerical_checks": "The relaxation took 5 DFT points, and left a largest force of 0.023 eV/Å. A single point with spin ended with no moment over 0.05 µB. A finer k-mesh moves PBEsol's barriers by up to 0.028 eV (0.8% of its gap), and the voltage across the film from -0.105 to -0.097 V (by 8%).", "the_film's_bulk": {"lattice": "stress-free", "atoms_in_its_cell": 28, "that_cell's_r²SCAN+rVV10_edges_A": [8.374, 8.395, 4.972], "angles_deg": [90.0, 90.0, 120.0], "gaps_eV": {"r²SCAN+rVV10": 3.91, "PBEsol": 3.4, "LDA": 3.35, "RPBE": 3.53, "TASK": 4.55, "HSE06": 4.85}, "the_polar_phase's_r²SCAN+rVV10_polarisation_across_the_film_uC_per_cm2": 123.4, "its_PBEsol_optical_permittivity": 5.12}, "the_electrodes": {"crystal": "fcc Cu", "face": "Cu(111)", "r²SCAN+rVV10_bulk_a_b_c_A": [3.569, 3.569, 3.569], "principal_strains_to_fit_the_film_percent": [-4.0, -4.2], "atomic_planes": 5, "atoms_in_its_first_plane": {"Cu": 12}}, "on_switching": {"about": "The downward state is the upward one inverted. Each polarity has its own lowest interfaces, so these include any change in their bonding or registry, which a real electrode may not follow. The effective screening length is ε₀ times the barrier's change over the displacement field's, and is negative where that bonding outweighs the imperfect screening.", "either_electrode": {"electron_barrier_with_the_polarisation_pointing_away_less_towards_it_eV": {"r²SCAN+rVV10": 0.1, "PBEsol": 0.11, "LDA": 0.14, "RPBE": 0.09, "the_methods_agree_in_sign": "yes", "PBEsol_on_a_finer_k-mesh": 0.1}, "r²SCAN+rVV10_effective_screening_length_A": 0.004}}, "polarised_upwards": {"outcome": "It stays polar, with 99% of the bulk's polarisation across its middle.", "between_the_outermost_cation_planes_A": 17.44, "barriers_at_the_bottom_and_top_eV": {"HSE06's edges on r²SCAN+rVV10's line-up": {"for_electrons": [2.36, 2.27], "for_holes": [2.43, 2.52]}, "r²SCAN+rVV10": {"for_electrons": [2.04, 1.94], "for_holes": [1.81, 1.91]}, "PBEsol": {"for_electrons": [1.74, 1.64], "for_holes": [1.6, 1.7]}, "LDA": {"for_electrons": [1.71, 1.57], "for_holes": [1.58, 1.72]}, "RPBE": {"for_electrons": [1.82, 1.73], "for_holes": [1.66, 1.75]}, "PBEsol_on_a_finer_k-mesh": {"for_electrons": [1.76, 1.67], "for_holes": [1.58, 1.68]}}, "upward_field_in_the_film_MV_per_cm": {"r²SCAN+rVV10": -0.6, "PBEsol": -0.6, "LDA": -0.8, "RPBE": -0.5}, "r²SCAN+rVV10_in_the_middle": {"upward_polarisation_of_its_structure_at_no_field_uC_per_cm2": 122.5, "upward_displacement_field_uC_per_cm2": 122.3, "strain_across_the_film_percent": 0.0}, "r²SCAN+rVV10_cation_planes_from_the_bottom": {"height_A": [0.0, 2.48, 4.96, 7.45, 9.94, 12.42, 14.9, 17.44], "cations'_offset_above_their_layer's_anions_A": [0.54, 0.55, 0.55, 0.55, 0.55, 0.55, 0.55, 0.6], "that_offset_in_the_bulk_A": [0.56, 0.56, 0.56, 0.56, 0.56, 0.56, 0.56, 0.56], "states_at_the_Fermi_level_per_eV_and_cation": [0.0075, 0.0016, 0.00016, 3.5e-05, 8.6e-05, 0.00054, 0.0049, 0.028], "cations'_mean_Bader_charge_e": [2.32, 2.33, 2.34, 2.33, 2.33, 2.33, 2.33, 2.23]}, "r²SCAN+rVV10_interfaces": {"bottom": {"outermost_cations_to_the_electrode's_first_plane_A": 2.51, "that_plane's_buckling_A": 0.46, "outermost_non-metals'_heights_beyond_those_cations_A": {"N": [0.21, 0.54, 0.55, 0.56, 0.58, 0.68, 0.69]}, "contacts_from_the_film_to_the_electrode": [{"pair": "N–Cu", "per_nm2": 16.4, "shortest_and_mean_A": [2.05, 2.18]}, {"pair": "Al–Cu", "per_nm2": 23.0, "shortest_and_mean_A": [2.68, 2.85]}, {"pair": "Sc–Cu", "per_nm2": 6.6, "shortest_and_mean_A": [2.71, 3.01]}], "Bader_charge_of_the_electrode's_nearer_half_e_per_nm2": 2.95, "outermost_non-metals'_mean_Bader_charges_e": {"N": -2.06}, "search": "Of 192 structures relaxed on PET-MAD, no other was distinct and low enough to try in DFT."}, "top": {"outermost_cations_to_the_electrode's_first_plane_A": 2.39, "that_plane's_buckling_A": 0.46, "outermost_non-metals'_heights_beyond_those_cations_A": {"N": [-0.62, -0.62, -0.62, -0.61, -0.61, -0.61, -0.53]}, "contacts_from_the_film_to_the_electrode": [{"pair": "Al–Cu", "per_nm2": 29.6, "shortest_and_mean_A": [2.59, 2.77]}, {"pair": "Sc–Cu", "per_nm2": 11.5, "shortest_and_mean_A": [2.6, 3.25]}], "Bader_charge_of_the_electrode's_nearer_half_e_per_nm2": -5.03, "outermost_non-metals'_mean_Bader_charges_e": {"N": -2.32}, "search": "PET-MAD relaxed 192 structures, and DFT tried 2. In J/m² over the chosen one they had 0.00, 0.17 in r²SCAN+rVV10, roughly, and 0.00, 0.23 on PET-MAD."}}, "r²SCAN+rVV10_structure": {"formula": "N56Sc8Al48Cu60", "cell_A": [[8.374, 0.0, 0.0], [-4.201, 7.268, 0.0], [1.259, -2.429, 30.847]], "only_these_atoms_are_printed": "those from 0.7 Å inside the outermost cations' planes to 3.7 Å outside", "atoms_x_y_z_A": "Cu 1.97 5.18 -2.74; Cu 6.19 0.32 -2.59; Cu -0.12 4.00 -2.58; Cu 4.05 6.29 -2.56; Cu 4.02 3.94 -2.54; Cu 6.16 2.73 -2.51; Cu -0.17 1.51 -2.49; Cu 1.88 2.79 -2.48; Cu -0.06 6.44 -2.47; Cu 4.04 1.60 -2.45; Cu -2.18 5.13 -2.43; Cu 1.95 0.32 -2.28; N 3.61 5.35 -0.69; N 7.11 1.50 -0.68; N 1.22 3.40 -0.58; N 4.25 2.41 -0.56; N 0.71 6.54 -0.55; N -1.73 4.52 -0.54; N 2.00 0.35 -0.21; Al 1.84 5.11 -0.03; Sc 4.17 7.24 -0.02; Al 5.40 1.03 -0.02; Al -0.56 3.12 -0.01; Al 4.88 4.11 -0.01; Al 2.49 2.13 0.04; Al -1.05 6.18 0.05; N 2.51 2.20 16.82; N 1.87 5.16 16.82; N -0.53 3.06 16.83; N -1.02 6.10 16.83; N 5.42 1.03 16.83; N 4.90 4.14 16.83; N 4.13 7.21 16.91; Al 1.25 3.47 17.42; Al 0.72 6.54 17.42; Al 3.64 5.46 17.42; Al -1.69 4.44 17.44; Al 4.28 2.44 17.44; Al 7.20 1.36 17.44; Sc 1.90 0.33 17.52; Cu 1.85 5.15 19.66; Cu 3.95 3.93 19.75; Cu -0.24 3.94 19.76; Cu 6.04 2.72 19.76; Cu 6.05 0.30 19.78; Cu 1.85 2.72 19.83; Cu 3.96 6.36 19.83; Cu -0.24 6.37 19.84; Cu 3.95 1.51 19.85; Cu -0.23 1.52 19.87; Cu -2.33 5.16 19.88; Cu 1.87 0.31 20.12"}}, "run_times": ["r²SCAN+rVV10 relaxation of the film's bulk crystal in VASP (28 atoms): 7,406 s on 32 vCPUs (AMD EPYC).", "r²SCAN+rVV10, PBEsol, LDA, RPBE, TASK band edges of the film's bulk crystal in VASP (28 atoms): 233 s on 32 vCPUs (AMD EPYC).", "HSE06 band edges of the film's bulk crystal in VASP (28 atoms): 884 s on 32 vCPUs (AMD EPYC).", "r²SCAN+rVV10 Berry phases and PBEsol optical permittivity of the film's bulk crystal in VASP (28 atoms): 1,209 s on 32 vCPUs (AMD EPYC).", "r²SCAN+rVV10 relaxation of an electrode's bulk crystal in VASP (4 atoms): 247 s on 16 vCPUs (AMD EPYC).", "search for an interface's structure with the learned potential PET-MAD, 2 runs (116 atoms): 512 to 579 s each on 32 vCPUs (Intel Xeon).", "first relaxation of a capacitor with the learned potential PET-MAD, 3 runs (144 to 172 atoms): 15 to 22 s each on 8 vCPUs (AMD EPYC, Intel Xeon).", "r²SCAN+rVV10 relaxation of a capacitor in VASP, with steps from PET-MAD, 3 runs (144 to 172 atoms): 4,205 to 8,759 s each on 32 vCPUs (AMD EPYC).", "r²SCAN+rVV10 single point of a capacitor in VASP, with Bader charges by critic2 (172 atoms): 1,773 s on 32 vCPUs (AMD EPYC).", "PBEsol, LDA, RPBE single points of a capacitor in VASP (172 atoms): 2,043 s on 32 vCPUs (AMD EPYC).", "PBEsol single point of a capacitor in VASP (172 atoms): 1,510 s on 32 vCPUs (AMD EPYC).", "r²SCAN+rVV10 single point of a capacitor with spin in VASP (172 atoms): 6,245 s on 32 vCPUs (Intel Xeon).", "single points of a capacitor in VASP, with no result: 2,874 s on 32 vCPUs (AMD EPYC).", "r²SCAN+rVV10 band edges and Berry phase of a crystal that repeats the film's middle in VASP (28 atoms): 119 s on 32 vCPUs (AMD EPYC)."]}